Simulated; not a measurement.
{"formula": "BaNd2ZnO5", "space_group": "I4/mcm", "property": "the electronic and static permittivities, Born charges and optical vibrations at Γ", "method": {"name": "the dielectric response, starting from the crystal as relaxed in PBEsol", "program": "our DFT code", "run_in": "PBEsol", "as_run": ["Our DFT code calculated the response to a field and the vibrations at Γ by perturbation theory in PBEsol, for the relaxed crystal. The k-mesh may be coarse for the vibrations. It wasn't refined further, since a small error in their forces would change the static permittivity by under 4%."], "by_quantity": ["birefringence: PBEsol, of the electrons alone, at long wavelengths; in size", "refractive index: PBEsol, of the electrons alone, at long wavelengths"], "in_general": "Perturbation theory gives the electronic permittivity and, except in most magnets, the Born charges. Where it can't take the ground state's functional, another stands in. Harmonic vibrations give the ions' part. Against measurements, r²SCAN's electronic permittivity was typically 5% off (HSE06's 2%), at worst 31% high or 66% low, and the top frequency 3%. Across 120 crystals, r²SCAN's static permittivity was typically 4% off below 20, and 21% above. Our DFT code gives the electrons' response and force constants. A repeat uses VASP. Our own scripts take slopes where runs give only forces or Berry phases, impose symmetry and sum rules, find the modes, and apply Gonze and Lee's formulas.", "caveats": ["Our PAW files hold the 4f electrons of Nd in the core, as those of a trivalent ion, so its 4f moments and levels are left out unless a method treats that shell by name."]}, "caution": "Some of these results are doubtful; see the notes after them.", "values": {"electronic_permittivity": 4.89, "static_permittivity": 26.2, "refractive_index": 2.211, "birefringence": 0.022, "lowest_optical_vibration_at_Γ_in_cm⁻¹": 74, "highest_vibration_at_Γ_without_the_longitudinal_shift_in_cm⁻¹": 646, "highest_vibration_at_Γ_with_the_longitudinal_shift_in_cm⁻¹": 654}, "structure": {"cell": {"a": 6.718, "c": 11.497}, "sites": [["Ba", "4a", 0, 0, 0.25], ["Nd", "8h", 0.172, 0.672, 0], ["Zn", "4b", 0, 0.5, 0.25], ["O", "4c", 0, 0, 0], ["O", "16l", 0.145, 0.645, 0.3688]], "relaxed_in": "PBEsol", "starting_structure": "a measured one from the Crystallography Open Database"}, "notes_on_the_results": {"notes": ["Our DFT code calculated the response to a field and the vibrations at Γ by perturbation theory in PBEsol, for the relaxed crystal. The k-mesh may be coarse for the vibrations. It wasn't refined further, since a small error in their forces would change the static permittivity by under 4%.", "Electronic permittivity ε∞, with the ions held: 4.92 in the plane of a and b and 4.83 along c, with a mean of 4.89. Well below the gap and above the vibrations, the mean gives a refractive index of 2.211, and the birefringence is 0.022, with the lower index for a field along c.", "Born charges in e, as means over directions: Ba +2.75 (principal values +2.56, +2.56 and +3.12), Nd +4.00 (principal values +3.53, +3.98 and +4.48), Zn +1.98 (principal values +1.66, +1.66 and +2.61), O1 −2.66 (principal values −2.97, −2.97 and −2.02), O2 −2.51 (principal values −3.04, −2.29 and −2.21).", "Static permittivity, with the ions free and the cell held: 26.6 in the plane of a and b and 25.5 along c, with a mean of 26.2. Of the 21.3 that the ions add to the mean, 7.50 comes from the vibration at 180 cm⁻¹ (kinetic energy 51% O and 42% Nd), 3.24 from that at 103 cm⁻¹ (71% Ba and 13% O) and 2.25 from that at 199 cm⁻¹ (43% O, 36% Zn and 17% Nd). The lowest vibration that adds 0.1 or more is at 98 cm⁻¹ (69% Ba and 27% Nd), and adds 0.81. The polar vibrations' mean frequency, weighted by what each adds and taken over inverse squares, is 159 cm⁻¹.", "Optical vibrations at Γ, without the longitudinal shift, run from 74 to 646 cm⁻¹, and number 51. The lowest one's kinetic energy is 79% Ba and 19% Nd, and the highest one's 99% O. With the field that a long polar wave brings, the highest frequency in any direction is 654 cm⁻¹, and that vibration's kinetic energy is 88% O."]}, "run_times": {"this_calculation": ["Our DFT code, PBEsol DFPT Γ-point phonons, permittivity and Born charges with their ground state (18 atoms, 32 k-points, 64-point k-mesh for the field's response in a reduced basis): 2.5 min on 16 vCPUs (Intel Xeon)."]}}